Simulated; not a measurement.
{"material": "amorphous Co₇₁Ta₁₈Si₁₁", "nominal_atomic_percent": {"Co": 71.0, "Si": 11.0, "Ta": 18.0}, "how_its_cells_were_made": "The learned potential PET-OMat-S 1.0 cooled 4 melts of about 100 atoms (starting temperature 2100 to 2400 K) at 24 to 26 K/ps, with its pressure corrected to DFT's, to 45% of their starting temperature, and then to 300 K in a few ps. VASP, in r²SCAN at one k-point, with collinear spin from a ferromagnetic start, then relaxed each glass's atoms and volume at 0 K. So fast a quench leaves more disorder than a real glass has, and the composition may really crystallise or unmix.", "cell": "Number 1 of 4. One cell's values scatter about the glass's.", "atoms_in_the_cell": {"Co": 70, "Si": 11, "Ta": 18}, "structure": {"method": "A learned potential's quench, relaxed in r²SCAN by VASP.", "cubic_cell_side_angstrom": 10.622, "positions_angstrom": {"Co": [[4.21, 10.38, 7.48], [8.73, 2.19, 4.24], [5.87, 6.65, 2.09], [10.52, 0.78, 4.94], [8.77, 1.58, 6.72], [3.37, 9.15, 4.92], [2.14, 0.73, 4.07], [2.76, 4.43, 9.19], [1.64, 3.66, 6.96], [8.23, 6.4, 2.6], [0.15, 2.03, 2.9], [7.68, 10.43, 4.96], [3.31, 9.23, 0.67], [3.6, 6.88, 1.56], [0.94, 9.26, 0.49], [5.36, 7.5, 10.57], [9.13, 9.64, 0.19], [4.81, 8.79, 2.52], [1.92, 7.03, 5.32], [9.52, 4.29, 3.83], [5.42, 3.41, 5.45], [2.33, 5.75, 3.15], [7.04, 9.48, 9.89], [0.19, 3.1, 0.48], [7.29, 8.67, 1.66], [6.48, 5.29, 9.23], [2.87, 1.87, 8.19], [1.85, 0.69, 1.48], [2.39, 4.84, 0.83], [7.86, 8.16, 6.37], [2.41, 9.48, 8.96], [0.67, 4.36, 2.37], [9.11, 8.74, 4.05], [6.55, 1.89, 3.41], [9.69, 3.64, 7.85], [4.78, 3.12, 9.46], [2.76, 2.62, 0.03], [4.41, 4.74, 2.46], [5.42, 10.23, 0.77], [4.38, 6.15, 8.54], [0.22, 10.09, 2.81], [0.81, 9.08, 4.9], [10.36, 7.49, 10.0], [8.72, 0.29, 2.82], [6.9, 4.81, 1.07], [0.36, 1.44, 7.54], [4.27, 7.02, 4.21], [1.25, 0.91, 9.85], [1.5, 3.37, 4.4], [3.76, 0.68, 10.05], [8.74, 8.5, 8.6], [2.44, 2.87, 2.25], [8.18, 4.06, 5.88], [5.08, 1.86, 7.34], [4.2, 4.08, 7.38], [7.48, 0.76, 0.87], [0.76, 7.75, 7.79], [7.05, 2.91, 10.29], [4.12, 2.53, 3.72], [6.43, 7.66, 8.31], [1.07, 6.76, 1.25], [8.8, 4.32, 9.87], [0.41, 5.35, 9.37], [8.38, 6.21, 5.0], [0.09, 9.81, 8.94], [9.72, 5.45, 1.05], [6.01, 1.01, 9.48], [0.02, 5.3, 6.01], [5.6, 8.76, 6.09], [9.77, 8.11, 1.76]], "Si": [[6.41, 10.38, 2.89], [3.06, 2.24, 5.86], [3.88, 0.37, 2.46], [10.07, 7.5, 5.95], [6.91, 1.87, 5.69], [4.74, 9.19, 9.27], [4.67, 5.17, 0.13], [2.03, 5.8, 7.42], [0.94, 3.03, 9.04], [10.35, 2.99, 5.77], [10.18, 0.91, 0.97]], "Ta": [[3.42, 4.91, 5.18], [9.01, 1.38, 9.29], [7.02, 3.33, 7.9], [2.54, 7.17, 9.84], [6.06, 5.95, 6.4], [6.66, 4.63, 3.69], [3.63, 7.84, 7.05], [8.5, 3.02, 1.75], [1.91, 10.43, 6.66], [8.7, 6.04, 7.8], [6.85, 10.42, 7.5], [5.26, 2.52, 1.35], [4.9, 0.39, 5.05], [7.9, 6.95, 10.56], [6.66, 7.87, 4.13], [2.23, 8.52, 2.85], [9.61, 9.93, 6.73], [0.0, 6.56, 3.61]]}}, "density": {"method": "The volume that VASP's r²SCAN gave after the learned potential's quench.", "known_error": "Against 31 measured amorphous metals it was 3% high on average, and its root-mean-square error in a change was 9%.", "g_per_cm3": 10.7}}